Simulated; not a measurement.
{"fragment": "HI", "formula": "HI", "covered_by": "(EtCp)*, 3 in the cell, or 1.9 a nm²", "abbreviations": {"EtCp": "ethylcyclopentadienyl, C7H9"}, "face": "Ir(111)", "about": "Part of a network of reactions for the thermal atomic layer deposition of Ir on itself. The slab was cut from the crystal at rev-vdW-DF2's lattice (a = 3.859 Å), and is 11.1 Å thick, with its lowest 67% of atoms held. In rev-vdW-DF2's tests of this slab with Cl, CO and an adatom, a finer k-mesh than the energies' moved an energy of adsorption by up to 0.02 eV (1.0%), a wider cell (where the site was the same) by 0.05 eV (2.3%), and more held layers by 0.06 eV (2.9%), where the percentages are of those energies' mean size.", "method": "Plane-wave PAW DFT in our DFT code. rev-vdW-DF2 made the structures and vibrations, from starts that learned potentials proposed, and r²SCAN+rVV10, optB88-vdW and RPBE are single points on those structures. optB88-vdW is close kin to rev-vdW-DF2, so their agreement shows little. RPBE has no dispersion, so it binds large fragments too weakly, to the slab and to each other. A star marks what is adsorbed. Energies are electronic, with no zero-point energy unless they say so. PET-MAD ran with D3 dispersion. The slab is Ir150, with its lowest 100 atoms held, in a cell of 1.61 nm² by 30 Å, with a dipole correction. Its k-mesh is 2×2 shifted for structures and 3×3 shifted for energies, which are extrapolated from a Gaussian smearing of 0.2 eV. Each energy had a search for lower electronic states. rev-vdW-DF2's also tested for a magnet, and the other methods have spin only where it found one. In a bond or a structure the slab's atoms are marked (s) and the layer's (l), and z is from the slab's highest atom under the layer alone. Atoms count as bonded within 1.22 times the sum of their covalent radii plus 0.1 Å, and hollows of different stacking aren't told apart. Wavenumbers are with the slab held still, so by the reduced mass the stretch of a bond to one of its atoms is too low, by up to about half where that atom is much the lighter. The layer is held still too, so the stretch of a heavy atom's bond to one of its light atoms can be several times too low. The layer's copies are spectators, and whatever the equation names is added to them. Every structure has that same count, which stay whole on the slab but are arranged anew, and its energy is taken against the layer alone, as its own search arranged it, which needn't be the lowest way. What is added can squeeze the spectators into the rest of a small cell, which can cost more than on a wide face at this coverage. Only a metal atom that is added, bare or in a complex, may bond to spectators, and not if one of its ligands is their like. Any other bond to one counts as another species, and so as another step. Whether such a layer would form, or last at a process's temperature, isn't tested here.", "the_layer_alone_in_rev-vdW-DF2": {"copies_by_their_bonds": {"C to 1 Ir (×5)": 3}}, "known_errors": ["Against 9 binding energies of H, O and small molecules on Ru, Rh and Ir, derived from measurements, the mean absolute error was 0.33 eV (29% of the mean size) in rev-vdW-DF2, 0.49 (43%) in r²SCAN+rVV10, 0.33 (29%) in optB88-vdW and 0.29 (25%) in RPBE. In rev-vdW-DF2, all of them were too strong. RPBE's error is mostly that of NH₃ and two alkanes, which it binds too weakly or not at all. In rev-vdW-DF2, 7 differences between them of over 0.2 eV (0.61 on average) were 25% off, and 100% had the right sign. So rev-vdW-DF2 missed our pass mark (0.2 eV and 25%, with differences under 50% off and 85% right in sign). Trends between faces are barely tested. No measured case had a halogen, a precursor or a large ligand, or was on Mo or a compound.", "That check is of clean faces. Among spectators only two values were checked, water's binding among O on Ru and CO's barrier to burning among O on Rh (with 0.44 of a layer, against the measured 0.5), and the mean absolute error was 0.18 eV (20% of the mean size) in rev-vdW-DF2, 0.33 (37%) in r²SCAN+rVV10, 0.18 (21%) in optB88-vdW and 0.27 (30%) in RPBE. These are too few for a pass.", "A lower arrangement may exist. A fragment that is no step's reactant has seldom had such a start.", "Of 161 random states and tops on covered faces, a search twice as long from another seed found one lower by over 0.1 eV for 29 (18%), by 1.12 eV at most, and only a higher one for 25. It found one for 1 of the 2 that had none.", "In 14 random cases with no spin in the narrower cells, VASP's r²SCAN+rVV10 gave the saddles' heights over their two ends within 0.008 eV of this program's on average (1.0% of their mean size), and 0.04 eV at worst."], "search": "The learned potential PET-MAD relaxed 56 starts, and then 32 changes to the lowest. Some were set aside, as it broke up (32 starts). Another learned potential relaxed the lowest again. DFT relaxed 4 of the proposed structures.", "reaction": "HI(g) → HI*", "its_energy_eV": {"covered": {"rev-vdW-DF2": -0.47, "r²SCAN+rVV10": -0.51, "optB88-vdW": -0.54, "RPBE": -0.08, "range": "0.46 eV, 115% of their mean size (0.07 eV without RPBE)", "signs": "agree"}, "clean": {"rev-vdW-DF2": -0.71, "r²SCAN+rVV10": -0.86, "optB88-vdW": -0.7, "RPBE": -0.08}}, "rise_from_the_clean_face_eV": {"rev-vdW-DF2": 0.24, "r²SCAN+rVV10": 0.35, "optB88-vdW": 0.16, "RPBE": 0.0, "range": "0.35 eV, 187% of their mean size (0.19 eV without RPBE)", "signs": "too near zero to tell"}, "in_rev-vdW-DF2": {"bonded": "no bond to the slab", "bonded_on_the_clean_face": "I to 1 Ir", "bonds_to_the_slab_Å": "none, and the nearest contact is 3.50 Å", "own_bonds_Å": {"I1–H2": 1.67}, "bader_charge_e": -0.04, "bader_charges_e": {"I1": 0.08, "H2": -0.12}, "work_function_eV": {"the_layer_alone": 3.85, "with_it": 3.97}, "wavenumbers_cm-1": "24 33 36 240 247 1954", "to_the_nearest_spectators_Å": ["I1–H(l) 3.29", "I1–H(l) 3.35", "I1–H(l) 3.36"], "structure_Å": "I1 0.00 0.00 3.02; H2 0.13 -0.01 4.68; H(l) 1.14 3.04 2.44; H(l) 0.55 -3.28 2.61; H(l) 3.18 0.87 2.37"}, "notes": ["Some of the clean face's values are from a cell of another width.", "HI* is bound differently on the clean face (I to 1 Ir), so the two faces' values are of unlike states."], "doubts": ["Some of these results are doubtful; see the notes after them."], "notes_on_the_results": {"doubts": ["In rev-vdW-DF2 2 of 4 starts of HI* on the clean face didn't stay as they were. The lowest of those became H* + I*, 1.78 eV below the given state, which may be short-lived."]}, "run_times": ["a search for a fragment's layers with the learned potential PET-MAD (262 atoms): 4,219 s on 16 vCPUs (AMD EPYC).", "anneals by molecular dynamics, and relaxations with a learned potential, and not DFT (198 atoms): 129 s on one shared H100.", "relaxations with a learned potential, and not DFT, 2 runs (198 to 200 atoms): 1 to 2 s each on one shared H100.", "rev-vdW-DF2 relaxation of a slab in our DFT code, 9 runs (198 to 200 atoms): 288 to 2,957 s each on 16 vCPUs (AMD EPYC, Intel Xeon).", "a run of our DFT code that needed more memory, 4 runs (198 to 200 atoms): 354 to 435 s each on 16 vCPUs (AMD EPYC, Intel Xeon).", "rev-vdW-DF2 single point on a slab in our DFT code, with a search for lower electronic states, 4 runs (198 to 200 atoms): 757 to 1,433 s each on 32 vCPUs (AMD EPYC).", "a search for a fragment's poses with the learned potential PET-MAD (152 atoms): 255 s on 16 vCPUs (AMD EPYC).", "a search for a fragment's poses among spectators with the learned potential PET-MAD (200 atoms): 484 s on 16 vCPUs (AMD EPYC).", "r²SCAN+rVV10 single point on a slab in our DFT code, with a search for lower electronic states, 2 runs (198 to 200 atoms): 1,107 to 4,290 s each on 16 vCPUs (AMD EPYC, Intel Xeon).", "optB88-vdW single point on a slab in our DFT code, with a search for lower electronic states, 2 runs (198 to 200 atoms): 340 to 470 s each on 16 vCPUs (AMD EPYC, Intel Xeon).", "RPBE single point on a slab in our DFT code, with a search for lower electronic states, 2 runs (198 to 200 atoms): 247 to 311 s each on 16 vCPUs (AMD EPYC).", "rev-vdW-DF2 single point on a slab in our DFT code, with a search for lower electronic states (198 atoms): 130 s on 16 vCPUs (AMD EPYC).", "rev-vdW-DF2 force constants of an adsorbate by finite differences in our DFT code (200 atoms): 939 s on 16 vCPUs (AMD EPYC)."]}